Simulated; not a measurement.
{"formula": "CdBe2Se3", "space_group": "Fdd2", "property": "spin–orbit splittings at the band edges", "method": {"name": "r²SCAN with spin–orbit coupling", "program": "dft", "known_error": "In our tests on 11 semiconductors with no atom heavier than tellurium, r²SCAN's split-off energies were typically 5% under the measured ones (in Carrier and Wei, arXiv:cond-mat/0403409), while its gaps are usually too narrow, and its spin splittings have had only one test against measurement (Sakano et al., arXiv:1205.3005)."}, "notes": ["The bands, and so the gap, were made self-consistent with spin–orbit coupling, with no atom moved.", "The remaining notes are on the crystal's structure and ground state.", "The gap in r²SCAN is typically 20 to 30% too narrow, by our tests."], "caution": "Some of these results are doubtful; see the notes after them.", "values": {"r²SCAN_gap_without_the_coupling_eV": 2.91, "r²SCAN_gap_with_the_coupling_eV": 2.81, "valence_top_at": "Γ", "conduction_bottom_at": "Γ", "valence_spin_splitting_meV": 0, "valence_spin_splitting_coefficient_α_eV_Å": 0.1, "conduction_spin_splitting_meV": 0, "conduction_spin_splitting_coefficient_α_eV_Å": "under 0.05"}, "structure": {"cell": {"a": 7.817, "b": 23.376, "c": 10.769}, "sites": [["Cd", "16b", 0.0056, 0.172, 0], ["Be", "8a", 0, 0, 0.0007], ["Be", "8a", 0, 0, 0.4989], ["Be", "16b", 0.0016, 0.1649, 0.4972], ["Se", "16b", 0.0033, 0.2635, 0.1389], ["Se", "16b", 0.0268, 0.4243, 0.6218], ["Se", "16b", 0.0283, 0.082, 0.6102]], "relaxed_in": "r²SCAN", "starting_structure": "a calculated one from the Alexandria database"}, "ground_state": {"method": "r²SCAN", "program": "dft", "energy_above_hull_meV_per_atom": 52, "magnetic_order": "none"}, "notes_on_the_results": {"notes": ["Without the coupling, the valence edge at Γ has three levels within 135 meV. With it, the second pair of levels there lies 74 meV lower than the first, and the third 311 meV lower. The closest fit to one threefold level has a split-off energy of 255 meV. That doesn't count as a value, since without the coupling another level lies only 120 meV beyond them, and may be among those pairs.", "Without the coupling, the conduction edge isn't a threefold level that lies clear of the other bands, so it gets no split-off energy.", "Spins at the valence edge: the band's two branches lie within 1 meV of each other. Near Γ they part by 2αk, with a linear coefficient α of 0.10 eV Å along [1 0 0], under 0.05 along [0 1 0], and next to nothing at right angles to both. The spins keep mostly to one axis, along [0 1 0]. Their component along it makes up 98% of their squared length, with each direction of k weighted by its splitting squared. But the spin–orbit field that splits the branches keeps less to one axis than the spins do, since they follow it more fully along some axes than along others. The field's share, which is the largest α² over the sum of α² along α's three principal axes, is 92%, and counts as the overall share. Rashba's pattern makes up 65% of the spins' squared length, with the same weights.", "Spins at the conduction edge: the band's two branches lie within 1 meV of each other. Near Γ they have no splitting that is linear in k, or one with a coefficient under 0.05 eV Å. The fit gives about 0.019, which is too small to be resolved here."]}, "run_times": {"this_property": ["r²SCAN+SOC single point with band energies (24 atoms, 25 k-points, with a search for the band edges over many further k-points): 2.2 min on 16 vCPUs (AMD EPYC)."]}}